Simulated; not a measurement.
{"formula": "MgSe2O5", "space_group": "Pbcn", "property": "self-trapping of a carrier as a small polaron", "of": {"carrier": "hole"}, "method": {"name": "r²SCAN supercell at one k-point, searched from several distortions in PBEsol, with the carrier's self-interaction avoided by taking its energy from an orbital of the distorted, neutral cell and its forces from a run with a twentieth of it, and corrected for the cell's size", "program": "VASP 6.6.1, with our DFT code for the permittivities, and pydefect 0.10.1 for the correction", "known_error": "In 34 cases in oxides and halides, of which only three were free holes, it agreed with measurement on whether a carrier traps itself."}, "notes": ["The remaining notes are on the crystal's structure and ground state.", "The gap in r²SCAN is typically 20 to 30% too narrow, by our tests."], "caution": "Some of these results are doubtful; see the notes after them.", "structure": {"cell": {"a": 6.825, "b": 10.39, "c": 6.044}, "sites": [["Mg", "4c", 0, 0.0601, 0.25], ["Se", "8d", 0.1329, 0.3456, 0.0304], ["O", "4c", 0, 0.4315, 0.25], ["O", "8d", 0.1576, 0.0679, 0.5477], ["O", "8d", 0.1912, 0.2086, 0.1572]], "relaxed_in": "r²SCAN", "starting_structure": "a calculated one from the Materials Project"}, "values": {"trapping_energy_eV": null}, "ground_state": {"method": "r²SCAN", "program": "our DFT code", "energy_above_hull_meV_per_atom": 0, "magnetic_order": "none"}, "notes_on_the_results": {"notes": ["The supercell has 128 atoms, and its images lie 12.4 Å apart. In that cell, at one mean-value k-point, away from Γ, VASP relaxed six starting distortions with PBEsol, and then with r²SCAN the two lowest that stayed localised. In r²SCAN, at that k-point, the undistorted cell's highest filled orbital is 68% on O and 32% on Se, counting only what lies within spheres about the atoms. The hole's level is the energy of the highest filled orbital of the distorted, neutral cell.", "The numbers below aren't settled, and the hole may not be trapped at all, since it is spread over many atoms, and bound only by the correction for the cell's size.", "The hole traps itself, and gains 0.19 eV over a free one at the valence-band top. Its level lies 0.99 eV above that edge, and the distortion costs 0.80 eV of that.", "23% of its orbital is on one Se, with 52% in all on four O nearby. The Se's 3 bonds to O, of 1.67 to 1.84 Å, shorten by between 0.02 and 0.09 Å.", "These energies already include pydefect's correction for the cell's small size, mostly for the ions' polarisation beyond it. It lowers the hole's energy by 0.28 eV and deepens its level by 0.55 eV, but those parts depend on the supercell, and only the totals belong to the crystal. The correction uses a high-frequency permittivity of 3.4 to 3.5 by axis, and a static permittivity of 6.8 to 11.4 by axis.", "Other starting structures left the hole on a pair of O that were 2.64 Å apart, 0.35 eV higher.", "Hopping barrier: not settled, since at a hop's midpoint the carrier spreads too far for this cell to show whether it is still bound."]}, "run_times": {"this_property": ["Our DFT code, r²SCAN single point (32 atoms, 24 k-points): 16 s on 4 vCPUs (AMD EPYC).", "Our DFT code, r²SCAN DFPT Γ-point phonons, permittivity and Born charges with their ground state (32 atoms, 24 k-points, further k-points of its own for the field's response): 2.1 min on 16 vCPUs (AMD EPYC).", "pydefect, finite-size charge corrections, 12 runs: 2 to 9 s each on 4 vCPUs (AMD EPYC), summing to 60 s."]}}